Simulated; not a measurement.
{"formula": "La3NiGa10", "space_group": "Pmmm", "property": "electric field gradients and quadrupole couplings", "method": {"name": "r²SCAN", "program": "our DFT code", "known_error": "In our tests on 74 crystals, 83 quadrupole couplings of various elements lay typically 10% from the measured ones, and within 25% four times in five, though small ones can be far off."}, "notes": ["The gradients are for atoms at rest. Vzz is the tensor's principal value of largest size. A coupling is the size of eQVzz/h, for the isotope's tabulated quadrupole moment Q (Stone, IAEA, INDC(NDS)-0833, 2021). A site's number counts its element's sites in the structure's order.", "The gradient at Ni is less sure than the known error says. In our repeats of gradients over 0.3 × 10²¹ V/m² that passed our other checks, our DFT code's and VASP's sizes differed by over a quarter at 17 of 48 sites of Ni and 12 of 44 of Ir, against 4% of all others."], "caution": "Some of these results are doubtful; see the notes after them.", "values": {"sites": {"La1": {"Vzz_1e21_V_per_m2": 3.48, "asymmetry": 0.73, "isotope": "139La", "quadrupole_coupling_size_MHz": 17.3, "highest_NQR_line_MHz": 3.5}, "La2": {"Vzz_1e21_V_per_m2": -2.45, "asymmetry": 0.17, "isotope": "139La", "quadrupole_coupling_size_MHz": 12.2, "highest_NQR_line_MHz": 2.6}, "Ni": {"Vzz_1e21_V_per_m2": -2.76, "asymmetry": 0.37, "isotope": "61Ni", "quadrupole_coupling_size_MHz": 10.8, "highest_NQR_line_MHz": 5.53}, "Ga1": {"Vzz_1e21_V_per_m2": 8.65, "asymmetry": 0.13, "Vzz_axis": "along b", "isotope": "69Ga", "quadrupole_coupling_size_MHz": 35.8, "highest_NQR_line_MHz": 17.9}, "Ga2": {"Vzz_1e21_V_per_m2": 0.42, "asymmetry": 0.5, "Vzz_axis": "along b", "isotope": "69Ga", "quadrupole_coupling_size_MHz": 1.76, "highest_NQR_line_MHz": 0.914}, "Ga3": {"Vzz_1e21_V_per_m2": -1.52, "asymmetry": 0.03, "Vzz_axis": "along c (towards a neighbouring Ga)", "isotope": "69Ga", "quadrupole_coupling_size_MHz": 6.27, "highest_NQR_line_MHz": 3.13}, "Ga4": {"Vzz_1e21_V_per_m2": 0.82, "asymmetry": 0.14, "Vzz_axis": "along c (towards a neighbouring Ga)", "isotope": "69Ga", "quadrupole_coupling_size_MHz": 3.4, "highest_NQR_line_MHz": 1.71}, "Ga5": {"Vzz_1e21_V_per_m2": 7.51, "asymmetry": 0.23, "Vzz_axis": "along a", "isotope": "69Ga", "quadrupole_coupling_size_MHz": 31.0, "highest_NQR_line_MHz": 15.7}}}, "structure": {"cell": {"a": 4.296, "b": 4.345, "c": 15.283}, "sites": [["La", "1a", 0, 0, 0], ["La", "2s", 0.5, 0, 0.2543], ["Ni", "1d", 0.5, 0, 0.5], ["Ga", "2q", 0, 0, 0.4166], ["Ga", "2r", 0, 0.5, 0.1594], ["Ga", "2r", 0, 0.5, 0.3193], ["Ga", "2t", 0.5, 0.5, 0.0814], ["Ga", "2t", 0.5, 0.5, 0.4167]], "relaxed_in": "r²SCAN", "starting_structure": "a calculated one, made by putting other elements into a structure from the Materials Project or the Crystallography Open Database and relaxing it with the learned potential PET-OMat"}, "ground_state": {"method": "r²SCAN", "program": "our DFT code", "energy_above_hull_meV_per_atom": 0, "magnetic_order": "none"}, "notes_on_the_results": {"notes": ["At Ga2, a coarser mesh of k-points changes the gradient by 20%.", "By Löwdin's projections, Ga1's p orbital along the axis of Vzz holds 0.57 electrons, and the two across it 0.77 each on average; Ga3's p orbital along the axis of Vzz holds 0.76 electrons, and the two across it 0.75 each on average; Ga5's p orbital along the axis of Vzz holds 0.58 electrons, and the two across it 0.77 each on average. These counts move charge from anions to cations, so they compare only between sites with like neighbours, and to about 0.03 electron. In our tests such counts followed large changes of a gradient, but not always those of about 10%.", "At La1, La2 and Ni, a coarser mesh of k-points may change the gradient by up to a quarter, or by 0.04 × 10²¹ V/m² where it is small."]}, "run_times": {"this_property": ["Our DFT code, r²SCAN single point with electric field gradients, 2 runs (14 atoms): 16 s (324 k-points) and 27 s (660 k-points) on 16 vCPUs (AMD EPYC).", "Our DFT code, r²SCAN single point (14 atoms, 324 k-points): 21 s on 16 vCPUs (AMD EPYC).", "Together these used 17 vCPU-minutes."]}}